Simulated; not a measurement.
{"formula": "PrAuGe", "space_group": "P6_3mc", "property": "orbital make-up of the electronic states", "method": {"name": "r²SCAN, with Löwdin's projections of the states", "program": "our DFT code", "known_error": "In our tests on 61 crystals, our DFT code and VASP agreed within 0.05 eV on a centre and 1 point on a share nine times in ten, but another choice of orbitals often changes a share by 10 to 60% of itself, and typically moves a centre by 0.1 eV, or by 0.3 for an early metal's d and 0.7 for a metal's p."}, "notes": ["Our DFT code projects the states on free atoms' orbitals, made orthogonal by Löwdin's method, and our own script averages over energy, so counts and shares are approximate.", "A shell's centre is the mean energy of the middle 80% of its filled states, over all its element's atoms, and its marks are the means around their 10% and 90% points. Its count includes its share of the bonds, so a formally empty shell has one too.", "Energies are from the Fermi level, and states are counted down to −12 eV, or −17 for Pr 5d, Ge 4s and Ge 4p. A shell may have gaps between its marks, so its centre is a mean and needn't be a level. Weight in a distant band can pull a mark far out, and the centre too.", "Densities of states are of both spins, and are converged to about 5%, except beside narrow peaks and in dips. Those at the Fermi level are averaged over about 0.1 eV, so beside a steep edge they take in its tail.", "The rest of the states lies in shells that aren't named, such as most elements' outer s, or in no orbital, as between the atoms. Most metals' empty p shells aren't projected on, so their neighbours' counts and shares take in part of that weight.", "The d shell of Pr is wide enough to take in part of the neighbours' states, so its weight in the filled states and at the Fermi level can be too high.", "These states are calculated without spin–orbit coupling, which would split Au 5d.", "The remaining notes are on the crystal's structure and ground state.", "Pr is calculated as trivalent, with its 4f electrons held in the core, so their moment and levels are left out. Its PAW file is pslibrary's, regenerated with an added f projector that was set by agreement with VASP.", "The ground state's values with spin–orbit coupling are our DFT code's without it, plus the changes that VASP finds in r²SCAN, since our DFT code can't add it with our PAW files that hold 4f electrons in the core."], "values": {"filled_shells": {"Pr 5d": {"electrons_per_atom": 2.1, "centre_eV": -2.85, "lower_mark_eV": -7.5, "upper_mark_eV": -0.8}, "Au 5d": {"electrons_per_atom": 9.5, "centre_eV": -5.36, "lower_mark_eV": -6.2, "upper_mark_eV": -4.1}, "Ge 4s": {"electrons_per_atom": 1.5, "centre_eV": -8.9, "lower_mark_eV": -10.0, "upper_mark_eV": -3.6}, "Ge 4p": {"electrons_per_atom": 3.2, "centre_eV": -2.74, "lower_mark_eV": -6.1, "upper_mark_eV": -0.9}}, "states_at_the_fermi_level_per_eV_per_atom": 0.28, "mean_states_per_eV_per_atom_in_ranges_from_the_fermi_level": {"−1.5 to 0 eV": 0.51, "−0.3 to 0 eV": 0.13, "0 to 0.3 eV": 0.63, "0 to 1.5 eV": 0.45}, "shares_at_the_fermi_level_percent": {"Pr 5d": 65, "Ge 4p": 16, "Au 5d": 5, "Ge 4s": 1, "the rest": 14}, "states_at_the_fermi_level_per_eV_per_atom_of_its_element": {"Pr 5d": 0.54, "Au 5d": 0.038, "Ge 4s": 0.007, "Ge 4p": 0.13}}, "structure": {"cell": {"a": 4.449, "c": 8.122}, "sites": [["Pr", "2a", 0, 0, 0], ["Au", "2b", "1/3", "2/3", 0.2361], ["Ge", "2b", "1/3", "2/3", 0.7729]], "relaxed_in": "r²SCAN", "starting_structure": "a calculated one from the Materials Project"}, "ground_state": {"method": "r²SCAN", "program": "our DFT code", "energy_above_hull_meV_per_atom": 0, "magnetic_order_without_4f_moments": "none"}, "notes_on_the_results": {"notes": ["Within 1.5 eV of the Fermi level the density of states, per eV and atom and averaged over about 0.1 eV, is highest (1.36) at −1.10 eV. It stays above half of that from −1.38 to −0.88 eV. Within 1.5 eV of the Fermi level it is lowest (0.091) at −0.25 eV."]}, "run_times": {"this_property": ["Our DFT code, r²SCAN single point with density of states (6 atoms, 405 k-points, 2,312-point k-mesh for the density of states): 52 s on 4 vCPUs (AMD EPYC)."]}}